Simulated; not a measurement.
{"formula": "Cs4Fe3F10", "space_group": "Cmce", "property": "effective masses", "method": {"name": "r²SCAN+U without spin–orbit coupling or phonons, as the bare bands' conductivity masses, averaged over each edge's carriers at 300 K", "program": "The DFT code and BoltzTraP2 26.3.1"}, "notes": ["A carrier's mass is the harmonic mean over directions.", "The distance to the next band is the least at one k-point, among the states within 0.1 eV of the edge.", "The moments are held in their order, which a real crystal may have lost at 300 K. Another order, even of nearly the same energy, can halve or double a heavy mass.", "Values are capped at 50 mₑ. A heavier mass is only rough, and the interpolation's noise can make it far too light.", "These masses can depend strongly on the U, and with the same U two codes differed by a quarter in one of our tests. Real carriers in such a crystal may hop as small polarons, which are left out.", "Coordinates of k are in the reciprocal axes of the conventional cell.", "The remaining notes are on the crystal's structure and ground state.", "In our tests on five chlorides and bromides, the gap in r²SCAN with a U was up to 1.5 eV too narrow. We have tested no fluoride, whose gap may be several eV too narrow.", "r²SCAN+U can choose the wrong magnetic order, or give one to a crystal that really has none."], "caution": "Some of these results are doubtful; see the notes after them.", "structure": {"cell": {"a": 6.27, "b": 14.471, "c": 14.219}, "sites": [["Cs", "8f", 0, 0.0385, 0.3613], ["Cs", "8f", 0, 0.2446, 0.1053], ["Fe", "4a", 0, 0, 0], ["Fe", "8f", 0, 0.1252, 0.8468], ["F", "8e", 0.25, 0.3787, 0.25], ["F", "8f", 0, 0.019, 0.1486], ["F", "8f", 0, 0.2423, 0.366], ["F", "16g", 0.2167, 0.101, 0.9657]], "relaxed_in": "r²SCAN+U (U = 2.5 eV on Fe)", "starting_structure": "a measured one from the Crystallography Open Database"}, "values": {"electron_mass_mₑ": "over 50", "electron_masses_by_direction_mₑ": {"along a": "over 50", "along b": "over 50", "along c": "over 50"}, "electron_density_of_states_mass_mₑ": 13, "effective_density_of_conduction_states_at_300_K_per_cm3": 1.2e+21, "conduction_bottom_at": "Γ", "distance_to_the_next_conduction_band_of_its_spin_eV": 0.21, "hole_mass_mₑ": "over 50", "hole_masses_by_direction_mₑ": {"along a": "over 50", "along b": "over 50", "along c": "over 50"}, "hole_density_of_states_mass_mₑ": 30, "effective_density_of_valence_states_at_300_K_per_cm3": 4.2e+21, "valence_top_at": "zone-boundary point k = (0, 0, 0.5)", "distance_to_the_next_valence_band_of_its_spin_eV": 0.02}, "ground_state": {"method": "r²SCAN+U", "program": "dft", "energy_above_hull_meV_per_atom": 8, "magnetic_order": "antiferromagnetic"}, "notes_on_the_results": {"notes": ["Electrons, whose edge lies at Γ: 77 mₑ along a, 230 along b and 1100 along c, with a harmonic mean of 170. Their density-of-states mass, with all bands and valleys, is 13.1 mₑ. At the edge's own wavevector, the next band of its spin lies 0.21 eV higher. Among the states within 0.1 eV of the edge, that vertical distance is no smaller.", "The valence band comes within 0.02 eV of its top at Γ too.", "Holes, whose edge lies at the zone-boundary point k = (0, 0, 0.5): 12000 mₑ along a, 26000 along b and over 100000 along c, with a harmonic mean of 23000. Their band comes within 0.02 eV of that edge at Γ, where the gap counts as direct. Their density-of-states mass, with all bands and valleys, is 30.3 mₑ. At the edge's own wavevector, the next band of its spin lies 0.03 eV lower. Among the states within 0.1 eV of the edge, that vertical distance falls to about 0.02 eV."], "on_the_method": {"known_error": "We have no test on magnets or on bands as narrow as its electrons' and holes', whose masses depend strongly on the functional and the U, and whose real carriers often hop as small polarons."}}, "run_times": {"this_property": ["r²SCAN+U single point with band energies, 5 runs (34 atoms, 80 k-points, spin-polarised): from 47 s (bands at 5 k-points) to 4.7 min (bands at 320 k-points) on 16 vCPUs, summing to 12 min.", "BoltzTraP2, band interpolation and Boltzmann transport (34 atoms, 12 bands, 42 irreducible k-points): 3 s on 4 vCPUs (AMD EPYC).", "Together these used 3.2 vCPU-hours."]}}